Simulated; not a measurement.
{"formula": "Ag6AuIn2", "space_group": "C2/m", "property": "Bader charges", "method": {"name": "r²SCAN, with Bader's analysis of the density", "program": "our DFT code", "known_error": "In our tests on over 100 crystals, our DFT code's and VASP's mean charges of an element differed by 0.01 e in the median, and by about 0.3 e at most, in perchlorates, where our DFT code's match a calculation with all the electrons."}, "notes": ["Sites are numbered by element in the order of the structure's list, and are given only where an element's atoms differ by 0.05 e or more.", "A Bader charge is not an oxidation state: in a salt it's usually smaller, and in an alloy it also counts how the atoms share the space.", "Our own script averages the atoms' charges, and gives any maximum of the density on a bond between two like atoms of a non-metal or metalloid to those atoms.", "Electrons between the atoms, as in an electride, count as an atom's unless the density has a maximum there.", "The values leave out spin–orbit coupling."], "structure": {"cell": {"a": 9.51, "b": 4.166, "c": 8.878, "beta": 111}, "sites": [["Ag", "4i", 0.0073, 0, 0.6659], ["Ag", "4i", 0.3297, 0, 0.112], ["Ag", "4i", 0.3352, 0, 0.4492], ["Au", "2a", 0, 0, 0], ["In", "4i", 0.3385, 0, 0.778]], "relaxed_in": "r²SCAN", "starting_structure": "a calculated one from the Alexandria database"}, "values": {"mean_charges_e": {"Ag": -0.08, "Au": -0.62, "In": 0.54}, "charges_of_unlike_sites_e": {"Ag1": -0.07, "Ag2": -0.05, "Ag3": -0.11}, "mean_basin_volumes_Å3": {"Ag": 17.9, "Au": 21.4, "In": 17.8}}, "ground_state": {"method": "r²SCAN", "program": "our DFT code", "energy_above_hull_meV_per_atom": 26, "magnetic_order": "none"}, "run_times": {"this_property": ["Our DFT code, r²SCAN single point with Bader charges (9 atoms, 576 k-points): 16 s on 16 vCPUs (AMD EPYC)."]}}